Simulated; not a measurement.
{"formula": "Rb2Zn2AsP", "space_group": "P-6m2", "property": "point defect", "of": {"defect": "As vacancy"}, "method": {"name": "HSE06 supercell at one k-point, with the atoms held where r²SCAN+rVV10 left them after a search in PBEsol, and corrected for its size", "program": "VASP 6.6.1, with our DFT code for the band gap and the permittivities, and pydefect 0.10.1 for the correction", "known_error": "Seven anion vacancies' levels were 0.5 eV from measured ones on average."}, "notes": ["Charges from +3 to −3 were calculated, in a supercell of 54 atoms whose images lie 10.8 Å apart. There, at one mean-value k-point, away from Γ, VASP relaxed 21 defect structures with PBEsol, and then, with r²SCAN+rVV10, the best at each charge that the defect held. A relaxation stops, often at its first step in the second functional, once it is predicted to gain under 4 meV more in the first or 8 meV in the second, and that gain is counted. One that runs out of steps may have up to 50 meV left. The size correction (after Kumagai and Oba) uses a static permittivity of 6.7 to 13.0 by axis.", "VASP then ran HSE06 on six of the defect's structures and on the perfect cell, with the atoms held. Those are the states that were stable in r²SCAN or might become so, and the hybrid hasn't tested any other charge. The valence-band top is the perfect cell's highest level, moved by r²SCAN's step from its k-point to the true top, and the gap of 1.2 eV is HSE06's by our DFT code.", "Each charge's spin was chosen at a k-point that splits degenerate levels, and in PBEsol unless another came close there, so a higher one may be the true one. Only the nearest neighbours are listed, so longer bonds may be left out."], "caution": "Some of these results are doubtful; see the notes after them.", "values": {"host_band_gap_eV": 1.18}, "structure": {"cell": {"a": 4.144, "c": 10.777}, "sites": [["Rb", "2g", 0, 0, 0.2472], ["Zn", "1c", "1/3", "2/3", 0], ["Zn", "1f", "2/3", "1/3", 0.5], ["As", "1d", "1/3", "2/3", 0.5], ["P", "1e", "2/3", "1/3", 0]], "relaxed_in": "r²SCAN+rVV10", "starting_structure": "a calculated one from the Open Quantum Materials Database"}, "ground_state": {"method": "r²SCAN+rVV10", "program": "our DFT code", "energy_above_hull_meV_per_atom": 7, "magnetic_order": "none"}, "notes_on_the_results": {"notes": ["As the Fermi level rises through the gap, the defect's charge seems to go from +1 to 0, then −1. (+1/0) isn't settled: at a charge of 0, the study in r²SCAN, with self-interaction taken out, traps its electron, and the hybrid binds it less than that study does, and by under 0.6 eV if at all, on a structure from that study. Whatever that state's energy, the charges +1 and −1 cross 1.10 eV above the valence-band top and 0.08 eV below the conduction-band bottom, so the donor level is at least that deep. (0/−1) isn't settled: at a charge of 0, the study in r²SCAN, with self-interaction taken out, traps its electron, and the hybrid binds it less than that study does, and by under 0.6 eV if at all, on a structure from that study. The charge of −1 may not be stable at all, since the state at a charge of 0 may lie lower.", "Counting from the valence-band top, the study from r²SCAN+rVV10's energies, in the same gap, has (+1/0) at 0.77 eV; (0/−1) at 0.95 eV. That study's energy at a charge of 0 isn't plain r²SCAN's, whose self-interaction tends to spread a carrier. The trapped electron's energy is taken from its orbital, as calculated in the same structure without that carrier. Not all of that study's levels are settled.", "At a charge of +1, its 3 nearest Zn (at first 2.39 Å away) move by up to 0.2 Å outwards and 0.1 Å inwards. At a charge of −1, with two unpaired electrons and 43% of the atoms' spin on three Zn, one Zn atom nearby moves 2.5 Å, into the empty site, and then has 2 Zn at 2.41 Å.", "With self-interaction taken out, the study in r²SCAN traps an electron 0.41 eV from the conduction-band bottom, at a charge of 0. Methods can differ by half an eV or more on such a carrier, even on one structure.", "These further numbers aren't settled. A state at a charge of 0 isn't counted, since a carrier is bound less than in r²SCAN with its self-interaction taken out. If it is counted, then by HSE06's own states, at +2, +1, 0, −1 and −2, (+1/0) lies 0.14 eV below the conduction-band bottom, and (0/−1) lies 0.03 eV below the conduction-band bottom.", "The remaining notes are on the crystal's structure and ground state.", "At its size, the gap in r²SCAN+rVV10 is typically 20 to 40% too narrow, by our tests, and can be under half the real one."]}, "run_times": {"this_property": ["Our DFT code, r²SCAN single point, 2 runs (6 atoms): 12 s (324 k-points) and 13 s (108 k-points) on 4 vCPUs (Intel Xeon).", "Our DFT code, r²SCAN single point with band energies, 3 runs (6 atoms): from 11 s (192 k-points, bands at 3 k-points) to 33 s (192 k-points, bands at 87 k-points) on 4 vCPUs (Intel Xeon), summing to 56 s.", "Our DFT code, HSE06 single point with band energies (6 atoms, 147 k-points, bands at 1 k-point): 38 s on 16 vCPUs (Intel Xeon).", "Our DFT code, r²SCAN DFPT Γ-point phonons, permittivity and Born charges with their ground state (6 atoms, 192 k-points, 3,200-point k-mesh for the density and further k-points of its own for the field's response): 1.7 min on 16 vCPUs (Intel Xeon).", "pydefect, finite-size charge corrections, 33 runs: 2 to 3 s each on 4 vCPUs, summing to 83 s.", "Its runs, timed or not, include those on the perfect crystal, and the semilocal search for the defect's structures."]}}